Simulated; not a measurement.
{"material": "amorphous SiO₂/largely crystalline HfO₂ with an oxide layer of 75% Ba and 25% V", "family": "dipole layers between amorphous silica and largely crystalline hafnia", "design": {"dopant": "V", "codopant": "Ba", "share": 75}, "added_cations_1e14_per_cm2": {"Ba": 5.44, "V": 1.81}, "method": "Learned potentials made this structure. NEP89 quenched the two films, and PET-MAD relaxed them, and then, with every mass set to 25 u, melted the middle of the stack at 5000 K, held it at 3200 K for 4.5 ps, cooled it to 1400 K in 9 ps and then to 100 K, and relaxed it. r²SCAN at 500 eV (PAW, Γ point, dipole correction) then relaxed it for up to 12 steps, towards 0.12 eV/Å. Atoms tagged 0 stayed where the potentials put them, and those tagged 2 moved as one body. The undoped stacks' and crystalline oxides' values were calculated beforehand in the DFT code, with the same PAW files. A threshold shift is the vacuum step of a blank, which is the same stack with a layer of HfO₂, less this stack's.", "check_against_measurements": "This method missed its check: for six elements, differences between mean shifts were 0.32 V off, where 0.25 was allowed and predicting no change gives 0.44. That supports a large change's direction, and not its size. The other quantities are unchecked. No measured shift was compared for Ba. No measured shift was compared for V.", "limits": "There is no silicon channel, gate metal or fixed charge, and the layer was put at the interface by hand. The potentials have no explicit long-range electrostatics. PET-MAD's energies favour large dipoles more than r²SCAN's do, so it probably exaggerates differences between layers. The slab's free faces can set its gap. The melt's height is fixed by an assumed volume for each oxide, which the added thickness mostly repeats.", "note": "This is one small glass. Its step scatters from glass to glass by 0.6 to 1.2 V, depending on the layer, so only the mean of many is a prediction. A state's shares are as the DFT code divides it among the atoms, and another division would give other shares.", "zero_of_the_shifts": "The blank only adds HfO₂ to HfO₂, which should shift nothing, yet its vacuum step lies 0.26 ± 0.05 V from that of the stack with no layer, for an unknown cause. So the zero of these shifts is unsure by about that much, and those from the blank were mostly more negative than the measured ones.", "threshold_shift_of_all_cells_V": {"mean": -1.229, "standard_error": 0.091, "cells": 128, "mean_from_the_stack_with_no_layer": -0.965}, "r2SCAN": {"vacuum_step_hafnia_less_silica_eV": -0.228, "slab_gap_eV": 2.432, "highest_filled_state_shares": {"Si": 0.0, "O": 0.93, "Hf": 0.05, "V": 0.0, "Ba": 0.02}, "lowest_empty_state_shares": {"Si": 0.01, "O": 0.29, "Hf": 0.01, "V": 0.69, "Ba": 0.0}, "threshold_shift_V": -1.613, "largest_force_left_eV_per_angstrom": 0.069, "dopants": {"Ba": {"effective_coordination_number": 5.79, "oxygen_bond_angstrom": 2.707, "share_of_its_oxygens_on_Si": 0.31, "share_of_its_oxygens_on_Hf": 0.58}, "V": {"effective_coordination_number": 3.82, "oxygen_bond_angstrom": 1.715, "share_of_its_oxygens_on_Si": 0.38, "share_of_its_oxygens_on_Hf": 0.12}}, "Si_O_Si_bridges": 44, "oxygens_on_one_Si": 8, "O_O_bonds": 0}, "structure_from_the_learned_potentials": {"cell_angstrom": [10.5, 10.5, 30.0], "elements": "Si O O O O Si Si O O O Si O Si O O Si Si O Si Si O O O O O O O Si O O Si O O O O O O O Si O Si Si O O Si O Si O O O O Si O O O O Si O O O Si O O Si O O Si O O Si Si Si O O O O Hf O O Hf Hf O O O O O Hf O O O O O Hf O O O Hf O O O O O O Hf O O Hf Hf Hf O O O O O Hf O O Hf Hf Hf O O Hf O O Hf O O O O Hf Hf O O Hf O Hf O Hf Hf O Hf Hf O V O O Ba Ba O O V O Ba Ba O O O O O Ba O Ba", "tags": "1111101001001000110101010100110100111100100110101001001000011110010110111121112112111211121211222122111121221212211111122222212121221122221222221111111111111111111", "positions_angstrom": [[5.201, 8.025, 16.465], [6.994, 8.178, 12.391], [2.711, 5.998, 12.375], [9.334, 8.45, 13.614], [8.42, 3.672, 12.863], [1.683, 9.349, 5.998], [9.303, 6.575, 9.747], [3.358, 4.165, 8.594], [4.925, 0.256, 5.755], [9.015, 7.73, 10.858], [9.61, 0.079, 6.182], [5.833, 0.377, 8.222], [3.395, 2.042, 11.598], [0.012, 7.313, 8.874], [5.95, 8.423, 5.426], [5.747, 9.278, 8.492], [8.327, 1.599, 10.004], [2.476, 3.3, 12.081], [7.364, 8.308, 6.27], [6.236, 1.415, 12.254], [2.105, 6.207, 7.841], [0.369, 4.777, 12.672], [8.967, 1.576, 6.004], [6.29, 3.372, 15.245], [4.511, 8.769, 7.547], [5.668, 8.841, 10.025], [7.072, 8.589, 7.853], [4.584, 9.181, 5.953], [8.724, 10.477, 10.223], [2.784, 0.617, 12.098], [1.116, 0.447, 8.303], [4.844, 2.296, 12.288], [8.209, 4.13, 6.694], [3.106, 8.949, 5.275], [8.501, 6.155, 12.867], [4.556, 7.849, 12.15], [7.002, 1.885, 10.871], [5.65, 10.384, 12.094], [8.014, 2.541, 6.926], [8.266, 6.064, 8.595], [8.578, 7.737, 12.438], [0.682, 6.831, 7.47], [0.907, 7.991, 6.391], [0.292, 10.322, 12.179], [5.749, 8.862, 11.633], [1.533, 2.036, 8.288], [10.223, 0.394, 10.777], [8.243, 2.182, 8.498], [1.574, 5.003, 10.265], [2.145, 10.183, 7.31], [6.48, 2.259, 6.518], [1.846, 9.804, 12.282], [10.131, 0.107, 7.74], [10.202, 5.732, 6.814], [7.104, 1.496, 13.578], [7.892, 6.78, 6.101], [8.597, 5.654, 7.045], [3.987, 2.076, 7.328], [8.492, 9.428, 5.862], [9.376, 5.187, 10.635], [1.762, 4.736, 11.865], [3.572, 6.594, 9.986], [9.806, 1.999, 10.696], [5.31, 1.259, 6.959], [0.48, 10.253, 5.304], [3.509, 1.984, 9.983], [3.064, 2.584, 8.526], [1.003, 0.004, 9.841], [2.191, 8.515, 11.32], [2.675, 5.5, 9.161], [3.214, 7.257, 11.439], [9.293, 4.867, 12.238], [3.443, 4.195, 17.21], [5.65, 10.433, 19.659], [1.967, 9.308, 22.912], [10.353, 10.292, 17.383], [3.692, 9.529, 19.42], [8.271, 4.883, 15.279], [8.966, 9.308, 22.91], [2.009, 1.631, 20.573], [1.895, 7.017, 20.612], [3.717, 8.982, 24.724], [6.957, 7.91, 20.18], [5.216, 5.535, 18.96], [0.351, 0.28, 20.804], [1.963, 1.336, 22.71], [2.574, 5.925, 16.977], [0.327, 5.51, 21.115], [3.683, 2.787, 20.897], [5.466, 4.057, 22.91], [5.18, 2.725, 18.837], [8.967, 4.06, 22.913], [5.467, 6.584, 20.604], [1.875, 8.552, 19.169], [3.716, 1.29, 24.664], [0.215, 6.542, 24.675], [3.718, 10.421, 23.194], [6.912, 0.07, 17.105], [7.216, 6.54, 24.67], [1.967, 4.06, 22.908], [8.919, 8.192, 18.562], [7.231, 2.299, 20.757], [2.603, 0.628, 18.854], [3.735, 4.139, 19.282], [0.219, 3.73, 24.723], [3.639, 5.414, 21.048], [5.466, 7.836, 24.3], [0.215, 10.423, 23.194], [7.172, 9.443, 18.653], [7.215, 3.731, 24.725], [9.455, 2.82, 18.869], [0.215, 8.984, 24.723], [8.964, 1.337, 22.713], [3.609, 0.195, 21.129], [5.364, 1.68, 20.575], [1.975, 5.758, 18.965], [6.72, 7.767, 16.019], [9.115, 1.721, 20.556], [8.787, 6.861, 20.392], [8.966, 7.837, 24.301], [8.967, 6.588, 22.716], [3.718, 6.54, 24.672], [5.466, 2.585, 24.3], [5.464, 1.336, 22.714], [0.216, 1.29, 24.666], [0.257, 4.272, 19.575], [7.214, 8.982, 24.724], [10.493, 7.94, 20.696], [5.464, 6.584, 22.716], [8.927, 2.343, 15.541], [8.966, 2.585, 24.299], [1.965, 7.838, 24.304], [4.307, 6.709, 16.084], [7.225, 5.512, 21.078], [0.217, 5.175, 23.201], [5.467, 9.307, 22.908], [3.717, 5.174, 23.199], [7.217, 1.289, 24.671], [10.456, 9.48, 19.137], [7.217, 5.172, 23.198], [1.965, 6.588, 22.719], [1.966, 2.585, 24.296], [7.218, 10.423, 23.197], [3.716, 3.731, 24.724], [7.915, 3.336, 14.65], [8.542, 10.474, 19.736], [4.473, 9.226, 15.513], [0.778, 2.1, 16.851], [4.878, 1.508, 16.498], [1.86, 3.136, 19.084], [0.278, 2.849, 21.055], [2.699, 9.329, 15.38], [5.011, 8.562, 18.002], [8.393, 10.319, 15.11], [7.276, 4.09, 18.085], [2.451, 0.411, 15.797], [2.088, 9.153, 13.744], [0.985, 5.323, 16.184], [1.975, 8.155, 16.331], [3.83, 7.93, 20.677], [9.635, 6.994, 16.077], [9.253, 5.56, 18.952], [5.936, 5.905, 14.167]]}, "structure_after_r2SCAN": {"cell_angstrom": [10.5, 10.5, 30.0], "elements": "Si O O O O Si Si O O O Si O Si O O Si Si O Si Si O O O O O O O Si O O Si O O O O O O O Si O Si Si O O Si O Si O O O O Si O O O O Si O O O Si O O Si O O Si O O Si Si Si O O O O Hf O O Hf Hf O O O O O Hf O O O O O Hf O O O Hf O O O O O O Hf O O Hf Hf Hf O O O O O Hf O O Hf Hf Hf O O Hf O O Hf O O O O Hf Hf O O Hf O Hf O Hf Hf O Hf Hf O V O O Ba Ba O O V O Ba Ba O O O O O Ba O Ba", "tags": "1111101001001000110101010100110100111100100110101001001000011110010110111121112112111211121211222122111121221212211111122222212121221122221222221111111111111111111", "positions_angstrom": [[5.212, 8.156, 16.315], [6.989, 8.175, 12.354], [2.69, 6.028, 12.35], [9.36, 8.471, 13.543], [8.43, 3.668, 12.758], [1.683, 9.349, 5.998], [9.301, 6.59, 9.738], [3.358, 4.165, 8.594], [4.925, 0.256, 5.755], [8.998, 7.754, 10.82], [9.61, 0.079, 6.182], [5.833, 0.377, 8.222], [3.405, 2.05, 11.586], [0.012, 7.313, 8.874], [5.95, 8.423, 5.426], [5.747, 9.278, 8.492], [8.325, 1.601, 10.004], [2.5, 3.321, 12.074], [7.364, 8.308, 6.27], [6.243, 1.413, 12.232], [2.105, 6.207, 7.841], [0.374, 4.77, 12.656], [8.967, 1.576, 6.004], [6.26, 3.415, 15.105], [4.511, 8.769, 7.547], [5.654, 8.83, 10.015], [7.072, 8.589, 7.853], [4.584, 9.181, 5.953], [8.726, 10.482, 10.215], [2.779, 0.632, 12.067], [1.116, 0.447, 8.303], [4.851, 2.295, 12.274], [8.209, 4.13, 6.694], [3.106, 8.949, 5.275], [8.504, 6.169, 12.81], [4.545, 7.862, 12.134], [6.982, 1.882, 10.832], [5.645, 10.391, 12.066], [8.014, 2.541, 6.926], [8.266, 6.064, 8.595], [8.573, 7.751, 12.403], [0.682, 6.831, 7.47], [0.907, 7.991, 6.391], [0.305, 10.332, 12.166], [5.743, 8.867, 11.625], [1.533, 2.036, 8.288], [10.221, 0.403, 10.774], [8.243, 2.182, 8.498], [1.57, 5.002, 10.251], [2.145, 10.183, 7.31], [6.48, 2.259, 6.518], [1.861, 9.801, 12.217], [10.131, 0.107, 7.74], [10.202, 5.732, 6.814], [7.145, 1.511, 13.522], [7.892, 6.78, 6.101], [8.597, 5.654, 7.045], [3.987, 2.076, 7.328], [8.492, 9.428, 5.862], [9.412, 5.207, 10.606], [1.765, 4.749, 11.853], [3.59, 6.578, 9.978], [9.805, 2.006, 10.686], [5.31, 1.259, 6.959], [0.48, 10.253, 5.304], [3.523, 1.986, 9.972], [3.064, 2.584, 8.526], [1.0, 0.01, 9.836], [2.207, 8.539, 11.212], [2.675, 5.5, 9.161], [3.211, 7.275, 11.412], [9.304, 4.885, 12.204], [3.448, 4.386, 16.963], [5.669, 10.695, 19.407], [1.985, 9.562, 22.662], [10.391, 10.564, 17.184], [3.722, 9.767, 19.209], [8.237, 4.929, 15.143], [8.983, 9.562, 22.661], [2.042, 1.888, 20.327], [1.916, 7.271, 20.383], [3.735, 9.236, 24.475], [6.992, 8.163, 20.014], [5.241, 5.777, 18.708], [0.378, 0.546, 20.551], [1.98, 1.59, 22.461], [2.527, 6.087, 16.741], [0.321, 5.771, 20.862], [3.709, 3.048, 20.667], [5.484, 4.31, 22.661], [5.192, 2.96, 18.603], [8.985, 4.314, 22.664], [5.483, 6.835, 20.36], [1.898, 8.825, 18.987], [3.734, 1.543, 24.415], [0.233, 6.795, 24.426], [3.736, 10.675, 22.944], [6.934, 0.156, 16.867], [7.234, 6.794, 24.42], [1.985, 4.314, 22.659], [8.941, 8.425, 18.348], [7.255, 2.553, 20.479], [2.67, 0.886, 18.598], [3.771, 4.381, 19.044], [0.237, 3.984, 24.474], [3.655, 5.669, 20.792], [5.484, 8.09, 24.051], [0.233, 10.677, 22.945], [7.198, 9.651, 18.493], [7.233, 3.984, 24.476], [9.505, 3.048, 18.629], [0.233, 9.238, 24.474], [8.982, 1.59, 22.464], [3.631, 0.454, 20.884], [5.383, 1.93, 20.343], [1.979, 6.011, 18.718], [6.709, 7.809, 15.859], [9.147, 1.973, 20.324], [8.826, 7.084, 20.175], [8.983, 8.09, 24.052], [8.985, 6.841, 22.467], [3.735, 6.794, 24.423], [5.483, 2.838, 24.05], [5.482, 1.589, 22.464], [0.234, 1.544, 24.417], [0.283, 4.511, 19.334], [7.232, 9.235, 24.475], [10.511, 8.195, 20.478], [5.482, 6.837, 22.467], [8.925, 2.436, 15.456], [8.984, 2.839, 24.05], [1.983, 8.091, 24.055], [4.264, 6.894, 15.872], [7.244, 5.743, 20.817], [0.234, 5.429, 22.952], [5.485, 9.56, 22.659], [3.735, 5.428, 22.95], [7.235, 1.543, 24.422], [10.478, 9.726, 18.924], [7.235, 5.426, 22.949], [1.983, 6.841, 22.47], [1.984, 2.839, 24.047], [7.235, 10.677, 22.948], [3.734, 3.985, 24.475], [7.894, 3.37, 14.54], [8.57, 10.718, 19.517], [4.477, 9.397, 15.42], [0.874, 2.379, 16.606], [4.879, 1.595, 16.368], [1.889, 3.386, 18.85], [0.301, 3.111, 20.826], [2.703, 9.415, 15.27], [5.045, 8.698, 17.852], [8.606, 10.412, 15.073], [7.298, 4.272, 17.942], [2.388, 0.5, 15.57], [2.14, 9.098, 13.636], [0.942, 5.398, 15.997], [1.927, 8.288, 16.241], [3.854, 8.183, 20.467], [9.533, 7.039, 16.016], [9.286, 5.806, 18.691], [5.896, 5.924, 14.114]]}, "run_times": ["melt and quench of 2 cells with the learned potential PET-MAD, 64 runs (163 atoms): 2,195 to 5,053 s each on 4 vCPUs (AMD EPYC, Intel Xeon).", "r²SCAN relaxation, 128 runs (163 atoms): 127 to 901 s each on 16 vCPUs (AMD EPYC, Intel Xeon).", "HSE06 single point, 4 runs (163 atoms): 440 to 866 s each on 16 vCPUs (AMD EPYC, Intel Xeon)."]}